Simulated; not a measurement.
{"material": "amorphous Al₀.₅Ga₀.₅O₁.₀₉N₀.₂₇ on Ge", "family": "amorphous insulators on silicon, germanium and other cubic channels", "design": {"channel": "Ge", "host": "Al", "guest": "Ga", "share": 0.5, "nitrogen": 0.2}, "what": "one cell of amorphous Al₀.₅Ga₀.₅O₁.₀₉N₀.₂₇", "formula": "Al27Ga27N14O60", "method": "Quenched from the melt with the learned potential PET-MAD, which also gave the vibrations, and relaxed with its cell in r²SCAN (our DFT code). The gap with vibrations is from one snapshot, so its difference from the gap at rest is noisy. A gap is at Γ. It passes over one filled level for every 20 anions, and up to as many empty ones that are spread over fewer than ten atoms. The optical permittivity is from r²SCAN in VASP.", "check_against_measurements": {"summary": "This method failed its check, against internal photoemission from one group on 12 channels and photoemission from seven groups on silicon. Between channels, a change in the insulator's conduction edge over the channel's valence edge was 0.68 eV off (root mean square), where 0.5 was allowed and predicting no change gives 0.70. A change of insulator was 0.69 eV off for electrons, against 0.64, and 0.87 for holes, against 0.92. Without silica, both were about twice as far off as predicting no change. Against internal photoemission, the conduction edges of insulators other than silica lay 0.5 eV too low on silicon, on average, and 0.5 eV too high on germanium. Barriers for holes were 0.7 eV too high on average, and Al₂O₃'s and HfO₂'s on silicon 0.9 to 2.3 eV too high. Nine of the alloy channels weren't compared, SiGe among them. The channel's gap, which the barrier for electrons subtracts, is unchecked, as are the density, the permittivity and the bonds.", "properties": {}}, "caveats": ["By our own rule, a cell is partly crystallised if its cations' strongest Bragg peak is over half a perfect crystal's. Glassy ones have 0.15 to 0.4 of it, and some lie between.", "The hybrid's gaps of these glasses can miss those of real films by about 2 eV either way. Silica's is 9.9 eV against a measured 8.9 (Afanas'ev and Stesmans, 2000)."], "quench_ps": 14.7, "partly_crystallised": false, "density_g_cm3": 3.636, "optical_permittivity_zz": 3.132, "gap_ev": {"r2scan": 2.878, "hse06": 3.908, "dielectric_dependent_pbe0": 5.272, "dielectric_dependent_pbe0_with_vibrations": 4.995}, "cations": {"Al": {"anions_around": 4.222, "median_bond_angstrom": 1.813}, "Ga": {"anions_around": 4.111, "median_bond_angstrom": 1.899}}, "largest_force_left_ev_angstrom": 0.057, "structure_from_learned_potential": {"lattice_angstrom": [[11.998, 0.0, 0.0], [0.0, 11.998, 0.0], [0.0, 0.0, 11.998]], "sites_fractional": [["Al", 0.7768, 0.3836, 0.4174], ["Ga", 0.8496, 0.5474, 0.5975], ["Ga", 0.8744, 0.9636, 0.0285], ["O", 0.9511, 0.7561, 0.7567], ["O", 0.4763, 0.4718, 0.9805], ["O", 0.1023, 0.4391, 0.2256], ["Al", 0.5256, 0.3424, 0.484], ["O", 0.3828, 0.6337, 0.8154], ["N", 0.2018, 0.5607, 0.4253], ["O", 0.1153, 0.7074, 0.1582], ["Ga", 0.5918, 0.5862, 0.4377], ["Ga", 0.5651, 0.8692, 0.3283], ["O", 0.667, 0.7701, 0.0832], ["N", 0.3028, 0.7248, 0.601], ["Ga", 0.2386, 0.3655, 0.8808], ["Ga", 0.2232, 0.4217, 0.1177], ["Al", 0.91, 0.6562, 0.8571], ["O", 0.8135, 0.5224, 0.4431], ["Ga", 0.4364, 0.0887, 0.4348], ["O", 0.1592, 0.6036, 0.7689], ["Ga", 0.5622, 0.4619, 0.1098], ["Ga", 0.0601, 0.578, 0.4904], ["O", 0.6334, 0.3081, 0.8079], ["Al", 0.3917, 0.3793, 0.6586], ["O", 0.0612, 0.1842, 0.3236], ["O", 0.5121, 0.7734, 0.2219], ["O", 0.2877, 0.6792, 0.2716], ["O", 0.1267, 0.3628, 0.7841], ["Ga", 0.8866, 0.1836, 0.3601], ["O", 0.5451, 0.7269, 0.9254], ["O", 0.0038, 0.6919, 0.9697], ["Al", 0.8401, 0.6715, 0.3996], ["O", 0.6987, 0.6705, 0.3393], ["Ga", 0.6806, 0.3793, 0.6804], ["O", 0.9268, 0.3372, 0.3895], ["Ga", 0.0223, 0.8156, 0.398], ["O", 0.1217, 0.0928, 0.1123], ["N", 0.3705, 0.3456, 0.8016], ["O", 0.3774, 0.3397, 0.505], ["O", 0.4322, 0.6005, 0.4121], ["O", 0.2835, 0.0926, 0.3868], ["Al", 0.0611, 0.9937, 0.6184], ["Ga", 0.1717, 0.8011, 0.64], ["O", 0.5405, 0.3269, 0.1788], ["O", 0.8669, 0.8295, 0.3728], ["Ga", 0.2245, 0.9185, 0.8857], ["Al", 0.0612, 0.3379, 0.3315], ["Al", 0.409, 0.9995, 0.1764], ["N", 0.927, 0.9747, 0.6883], ["Al", 0.3722, 0.5824, 0.9584], ["Al", 0.2393, 0.1435, 0.0521], ["Ga", 0.8934, 0.8219, 0.6218], ["O", 0.7616, 0.113, 0.81], ["O", 0.5346, 0.3906, 0.6244], ["Ga", 0.2532, 0.9418, 0.345], ["Ga", 0.2593, 0.7683, 0.1357], ["O", 0.2334, 0.2905, 0.0256], ["O", 0.8134, 0.1069, 0.4666], ["Al", 0.6288, 0.7817, 0.5979], ["O", 0.3697, 0.138, 0.1329], ["O", 0.371, 0.8677, 0.8693], ["Al", 0.3049, 0.682, 0.4393], ["Al", 0.4593, 0.7657, 0.8103], ["O", 0.8497, 0.6964, 0.5463], ["O", 0.7712, 0.4903, 0.709], ["O", 0.6782, 0.558, 0.0726], ["Al", 0.497, 0.2086, 0.1035], ["Al", 0.26, 0.43, 0.4835], ["O", 0.2943, 0.4847, 0.6232], ["Al", 0.0622, 0.4812, 0.7375], ["Al", 0.676, 0.6702, 0.9717], ["N", 0.0003, 0.5072, 0.6048], ["O", 0.7736, 0.6761, 0.875], ["O", 0.1693, 0.3227, 0.4356], ["O", 0.6921, 0.9277, 0.2536], ["Ga", 0.4374, 0.0024, 0.9216], ["O", 0.7415, 0.8645, 0.6441], ["Ga", 0.1254, 0.6012, 0.2759], ["O", 0.3801, 0.698, 0.0573], ["Al", 0.8396, 0.9244, 0.2666], ["Al", 0.5078, 0.7891, 0.0655], ["N", 0.5532, 0.1972, 0.4298], ["Ga", 0.6411, 0.6684, 0.1991], ["Ga", 0.7783, 0.0187, 0.6949], ["O", 0.4667, 0.9912, 0.3138], ["O", 0.5505, 0.8308, 0.473], ["Al", 0.6339, 0.1619, 0.8524], ["O", 0.7441, 0.0268, 0.0183], ["Al", 0.3933, 0.5739, 0.2671], ["Al", 0.0407, 0.8037, 0.0586], ["O", 0.6248, 0.6399, 0.572], ["Al", 0.6901, 0.1628, 0.5127], ["N", 0.0007, 0.6572, 0.3662], ["Al", 0.9949, 0.8914, 0.7979], ["O", 0.8904, 0.0656, 0.2595], ["O", 0.2846, 0.0537, 0.9427], ["O", 0.4202, 0.0015, 0.5616], ["O", 0.1158, 0.1039, 0.5509], ["Al", 0.4147, 0.8474, 0.5538], ["O", 0.6483, 0.0689, 0.6148], ["O", 0.7542, 0.2787, 0.3109], ["Ga", 0.109, 0.5875, 0.924], ["O", 0.3209, 0.8358, 0.4299], ["O", 0.3344, 0.4539, 0.2129], ["O", 0.9818, 0.9136, 0.9381], ["O", 0.5454, 0.2268, 0.971], ["N", 0.4959, 0.9446, 0.0622], ["Ga", 0.5251, 0.9956, 0.6839], ["O", 0.1004, 0.9339, 0.3264], ["O", 0.612, 0.4339, 0.4076], ["N", 0.0538, 0.8479, 0.5474], ["Al", 0.2893, 0.609, 0.7021], ["O", 0.7275, 0.3057, 0.5459], ["O", 0.5295, 0.5603, 0.2198], ["Al", 0.1625, 0.1699, 0.4356], ["O", 0.9793, 0.526, 0.8515], ["Ga", 0.6402, 0.9879, 0.1174], ["O", 0.2931, 0.9119, 0.1971], ["N", 0.1429, 0.9119, 0.7505], ["Ga", 0.0366, 0.0282, 0.213], ["O", 0.18, 0.8368, 0.0097], ["N", 0.519, 0.0705, 0.8151], ["Ga", 0.6151, 0.2327, 0.2859], ["Ga", 0.4991, 0.3463, 0.8795], ["N", 0.5092, 0.8331, 0.683], ["O", 0.5903, 0.1239, 0.1787], ["N", 0.944, 0.8938, 0.1499], ["N", 0.2324, 0.5109, 0.9814]]}, "structure_after_r2scan": {"lattice_angstrom": [[12.041, -0.112, 0.032], [-0.112, 11.68, 0.101], [0.032, 0.101, 12.234]], "sites_fractional": [["Al", 0.7775, 0.3823, 0.4176], ["Ga", 0.8514, 0.5461, 0.5954], ["Ga", 0.8768, 0.9684, 0.029], ["O", 0.9461, 0.754, 0.7576], ["O", 0.4752, 0.4731, 0.9812], ["O", 0.1078, 0.4396, 0.2257], ["Al", 0.5219, 0.3394, 0.4845], ["O", 0.3826, 0.6328, 0.8168], ["N", 0.2022, 0.558, 0.4297], ["O", 0.1115, 0.704, 0.154], ["Ga", 0.5894, 0.5879, 0.4333], ["Ga", 0.5644, 0.869, 0.3298], ["O", 0.6645, 0.7788, 0.083], ["N", 0.303, 0.7251, 0.6022], ["Ga", 0.2409, 0.3666, 0.8808], ["Ga", 0.2218, 0.4256, 0.1129], ["Al", 0.9062, 0.6514, 0.8583], ["O", 0.8144, 0.5224, 0.4438], ["Ga", 0.4348, 0.086, 0.4355], ["O", 0.1583, 0.6117, 0.7623], ["Ga", 0.5524, 0.4662, 0.1132], ["Ga", 0.0603, 0.5745, 0.4902], ["O", 0.6352, 0.3106, 0.8078], ["Al", 0.3927, 0.3721, 0.6613], ["O", 0.0676, 0.1791, 0.3213], ["O", 0.5106, 0.7751, 0.2217], ["O", 0.2808, 0.6802, 0.2704], ["O", 0.1313, 0.3628, 0.7839], ["Ga", 0.8814, 0.1824, 0.3562], ["O", 0.5427, 0.7292, 0.9285], ["O", 0.002, 0.6907, 0.9664], ["Al", 0.8414, 0.6735, 0.3997], ["O", 0.7001, 0.6738, 0.3378], ["Ga", 0.6801, 0.3771, 0.6771], ["O", 0.9295, 0.3355, 0.385], ["Ga", 0.0241, 0.8167, 0.4045], ["O", 0.1222, 0.0923, 0.1106], ["N", 0.3734, 0.3448, 0.8044], ["O", 0.3747, 0.3333, 0.5101], ["O", 0.43, 0.6032, 0.4086], ["O", 0.2853, 0.0916, 0.3855], ["Al", 0.0648, 0.9929, 0.6219], ["Ga", 0.1679, 0.7922, 0.6475], ["O", 0.5403, 0.3264, 0.1804], ["O", 0.871, 0.8319, 0.372], ["Ga", 0.224, 0.9204, 0.8833], ["Al", 0.0651, 0.3352, 0.3297], ["Al", 0.4121, 0.0003, 0.1773], ["N", 0.9284, 0.9769, 0.6884], ["Al", 0.3716, 0.584, 0.9589], ["Al", 0.2416, 0.143, 0.0523], ["Ga", 0.8938, 0.8223, 0.6231], ["O", 0.7616, 0.1075, 0.8127], ["O", 0.5348, 0.3806, 0.6233], ["Ga", 0.2555, 0.9385, 0.341], ["Ga", 0.255, 0.7686, 0.1325], ["O", 0.2334, 0.2923, 0.0239], ["O", 0.8084, 0.1009, 0.4612], ["Al", 0.6267, 0.7823, 0.5964], ["O", 0.371, 0.1401, 0.1313], ["O", 0.3698, 0.8686, 0.8675], ["Al", 0.3039, 0.6804, 0.4445], ["Al", 0.4604, 0.7679, 0.8119], ["O", 0.8515, 0.6978, 0.5437], ["O", 0.7685, 0.494, 0.7061], ["O", 0.6733, 0.562, 0.0774], ["Al", 0.5016, 0.2079, 0.103], ["Al", 0.2588, 0.4267, 0.4905], ["O", 0.2968, 0.4805, 0.6265], ["Al", 0.0613, 0.4794, 0.7358], ["Al", 0.6732, 0.6752, 0.9758], ["N", 0.9996, 0.5027, 0.6052], ["O", 0.7723, 0.6739, 0.8829], ["O", 0.1697, 0.3211, 0.4342], ["O", 0.6931, 0.9254, 0.2535], ["Ga", 0.4366, 0.0061, 0.9223], ["O", 0.7419, 0.8624, 0.6443], ["Ga", 0.1265, 0.6039, 0.2777], ["O", 0.3782, 0.6981, 0.0595], ["Al", 0.8406, 0.9224, 0.2629], ["Al", 0.5049, 0.7911, 0.0664], ["N", 0.5542, 0.1945, 0.4301], ["Ga", 0.6424, 0.6721, 0.1999], ["Ga", 0.7792, 0.0174, 0.6967], ["O", 0.4646, 0.9906, 0.314], ["O", 0.5497, 0.8356, 0.4743], ["Al", 0.6367, 0.1617, 0.8537], ["O", 0.7474, 0.0333, 0.0225], ["Al", 0.3923, 0.5813, 0.2648], ["Al", 0.0387, 0.8029, 0.0569], ["O", 0.6212, 0.638, 0.5664], ["Al", 0.6898, 0.1599, 0.5114], ["N", 0.0031, 0.656, 0.368], ["Al", 0.9923, 0.8921, 0.7997], ["O", 0.8915, 0.0677, 0.2557], ["O", 0.2855, 0.0571, 0.9422], ["O", 0.4179, 0.0036, 0.5651], ["O", 0.1213, 0.1043, 0.5517], ["Al", 0.4129, 0.847, 0.5562], ["O", 0.6496, 0.0709, 0.6189], ["O", 0.7524, 0.2801, 0.3116], ["Ga", 0.1085, 0.5907, 0.9176], ["O", 0.322, 0.8353, 0.4303], ["O", 0.3395, 0.4627, 0.1961], ["O", 0.9791, 0.9163, 0.9369], ["O", 0.5507, 0.2259, 0.9725], ["N", 0.4955, 0.9491, 0.0611], ["Ga", 0.5237, 0.9982, 0.6857], ["O", 0.1027, 0.9327, 0.3258], ["O", 0.6101, 0.4326, 0.4089], ["N", 0.0556, 0.8447, 0.5519], ["Al", 0.2932, 0.6069, 0.7037], ["O", 0.7321, 0.3045, 0.5456], ["O", 0.5306, 0.5608, 0.2272], ["Al", 0.165, 0.1658, 0.4334], ["O", 0.9802, 0.5224, 0.8484], ["Ga", 0.6426, 0.9849, 0.1171], ["O", 0.2932, 0.9125, 0.1953], ["N", 0.1412, 0.9096, 0.7523], ["Ga", 0.039, 0.0313, 0.216], ["O", 0.1786, 0.8374, 0.0072], ["N", 0.5183, 0.0737, 0.8141], ["Ga", 0.613, 0.2321, 0.287], ["Ga", 0.5019, 0.3467, 0.8805], ["N", 0.5092, 0.8318, 0.6827], ["O", 0.5901, 0.1213, 0.1812], ["N", 0.9429, 0.8927, 0.1475], ["N", 0.2298, 0.5138, 0.9753]]}, "run_times": ["r²SCAN and HSE06 on the channel's crystal in our DFT code (8 atoms): 44 s on 16 vCPUs (Intel Xeon).", "melt, quench and vibrations of the glass with PET-MAD, 6 runs (128 atoms): 2,276 to 3,330 s each on 4 vCPUs (AMD EPYC).", "r²SCAN relaxation of the glass in our DFT code, 6 runs (128 atoms): 139 to 602 s each on 16 vCPUs (AMD EPYC, Intel Xeon).", "levels of the glass in our DFT code, once with HSE06 and twice with dielectric-dependent PBE0, 6 runs (128 atoms): 248 to 465 s each on 16 vCPUs (AMD EPYC, Intel Xeon).", "melt and quench of the insulator on the channel with PET-MAD, 10 runs (263 atoms): 758 to 1,492 s each on 16 vCPUs (AMD EPYC, Intel Xeon).", "r²SCAN relaxation of the stack in our DFT code, 10 runs (263 atoms): 304 to 744 s each on 16 vCPUs (AMD EPYC, Intel Xeon)."]}